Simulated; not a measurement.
{"formula": "Nb2Ru5CuB2", "space_group": "P4/mbm", "property": "plasma frequency and Fermi velocity", "method": {"name": "r²SCAN", "program": "The DFT code and BoltzTraP2 26.3.1", "known_error": "In our tests on 28 metals, its plasma frequencies missed the measured ones by 13% in the median and were mostly too high, most of all in the magnets Fe and FeSn, at 1.7 and 2.6 times the measured."}, "notes": ["BoltzTraP2 interpolated the bands from 230 irreducible k-points. The sums over the Fermi surface are at 300 K, without spin–orbit coupling. The plasma frequency is Drude's, unscreened. All electrons are taken to have one mean free path λ, which isn't calculated. Correlations that make electrons heavier are left out."], "structure": {"cell": {"a": 9.176, "c": 2.999}, "sites": [["Nb", "4g", 0.1765, 0.6765, 0], ["Ru", "2c", 0, 0.5, 0.5], ["Ru", "8j", 0.0736, 0.2134, 0.5], ["Cu", "2a", 0, 0, 0], ["B", "4g", 0.3742, 0.8742, 0]], "relaxed_in": "r²SCAN", "starting_structure": "a calculated one from the Alexandria database"}, "values": {"plasma_frequency_eV": 3.35, "rms_fermi_velocity_1e5_m_per_s": 2.84, "resistivity_times_mean_free_path_1e-16_ohm_m2": 14.1, "lowest_plasma_frequency_eV": 2.64, "highest_plasma_frequency_eV": 4.43, "resistivity_times_mean_free_path_along_best_axis_1e-16_ohm_m2": 8.2, "resistivity_times_mean_free_path_along_worst_axis_1e-16_ohm_m2": 22.1}, "ground_state": {"method": "r²SCAN", "program": "dft", "energy_above_hull_meV_per_atom": 26, "magnetic_order": "none"}, "notes_on_the_results": {"notes": ["The plasma frequency is 2.64 eV in the ab plane and 4.43 along c, with a root mean square of 3.35. On their own k-mesh, these sums have 0.67 states per eV and atom at the Fermi level.", "The resistivity times λ is 22.1 × 10⁻¹⁶ Ω m² in the ab plane and 8.20 along c, with a harmonic mean of 14.1."]}, "run_times": {"this_property": ["r²SCAN single point with band energies, 5 runs (20 atoms, 162 k-points): from 10 s (bands at 45 k-points) to 53 s (bands at 320 k-points) on 16 vCPUs, summing to 2.6 min.", "BoltzTraP2, band interpolation and Boltzmann transport, 3 runs (20 atoms): from 5 s (13 bands, 45 irreducible k-points) to 6 s (14 bands, 230 irreducible k-points) on 4 vCPUs (AMD EPYC), summing to 16 s.", "Together these used 43 vCPU-minutes."]}}